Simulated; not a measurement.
{"title": "SiH₂* → SiH* + H*, bridging the two atoms of one dimer (Ge and Sn) on Ge(001)-2×1", "sort": "decomposition of an adsorbed fragment", "process": "epitaxy on Ge from the vapour, or its doping, pretreatment or contamination", "equation": "SiH₂* → SiH* + H*", "surface": "Ge(001)-2×1: rows of dimers, eight to a cell. It is clean but for the reacting site. The site is the two atoms of one dimer (Ge and Sn), which the group bridges. In the equation, * marks a group on the surface.", "series": [{"series": "decomposition of an adsorbed fragment, as the site's atoms change (reaction: SiH₂* → SiH* + H*; crystal: Ge; face: (001)-2×1; cover of the other sites: none; site: the two atoms of one dimer, bridged)", "what_changes": "the site's atoms", "here": "bridging the two atoms of one dimer (Ge and Sn)"}, {"series": "decomposition of an adsorbed fragment, as the site changes (reaction: SiH₂* → SiH* + H*; crystal: Ge; face: (001)-2×1; cover of the other sites: none; site's atoms: Ge and Sn)", "what_changes": "the site", "here": "bridging the two atoms of one dimer (Ge and Sn)"}], "method": {"slab": "The slab has 7 atomic layers, and was built at the bulk's r²SCAN+rVV10 lattice constants. Its lowest two layers are held, as is the underside's ending of H. The top's reconstruction and cover were chosen, and weren't tested against others. For this record DFT relaxed all but the 64 held atoms of the slab's 147 (SnGe₁₁₁SiH₃₄), in a periodic cell of 16.00 by 16.00 Å at 90° (2.56 nm²) that is 25 Å high.", "dft": "Plane-wave PAW DFT in our DFT code, with a cutoff of 510 eV (around which the plane waves fade out), the single k-point (0.25, 0.25), Gaussian smearing of 0.02 eV and a dipole correction. Structures were converged on r²SCAN+rVV10's own forces, to 0.03 eV/Å unless a doubt says otherwise, by our optimiser, in which a learned potential only chooses the next point. Each energy is then a single point with a search for lower electronic states, magnetic ones included. The values in HSE06-D3(BJ), rev-vdW-DF2 and RPBE are such single points on r²SCAN+rVV10's structures, and not those methods' own minima or saddles. RPBE has no dispersion term, so can put a state that dispersion binds, as it does a large adsorbed molecule, far too high.", "search": "Paths were searched with the potential PET-MAD (PET-MAD-S 1.6, learned from r²SCAN without spin), with D3(BJ) added. From 4 choices of reacting atoms it relaxed 98 poses with the bonds half made, tried to climb from 6 of them to saddles, and drove the bonds from 10 other starts, and found 14 paths, repeats included. 4 of the lowest paths were then tried in DFT. The record gives one that runs downhill from the gas if there is one, and otherwise the lowest, preferring those without side reactions. Each saddle has a negative curvature in DFT, and was followed down on both sides. A lower path, or another reaction altogether, may exist.", "zero_point_terms": "They are harmonic, from the vibrations of 9 atoms at and around the reacting bonds, with all the others held. Each is for r²SCAN+rVV10's own states, and needn't suit a method whose value is between others.", "warnings": "The optimiser's points go through the program's interface for dynamics, which can warn of a trajectory's energy whenever the search jumps to an unrelated structure. A real change of electronic state at a given structure shows against its single point, and is then listed as a doubt."}, "known_errors": ["This sort of step missed our check against measurements. Against a barrier that we estimated from the measured lifetime of SiH₃ on Si(001) and an assumed prefactor, with zero-point terms added and the lowest of our mechanisms, r²SCAN+rVV10 was 0.34 eV too low (36% of its size). On the same structures the error was 0.34 eV (37%) in HSE06-D3(BJ), 0.53 eV (56%) in rev-vdW-DF2, 0.40 eV (43%) in RPBE.", "In 94 random steps of this kind, a second search with two to four times the tries found a path more than 0.1 eV lower, or one with no barrier, in 6, where barriers averaged 1.0 eV. Six slower ones hadn't ended, and neither search can find a mechanism that wasn't among its routes.", "On our structures, mostly of non-metals, VASP's single points repeated 133 of r²SCAN+rVV10's barriers to 0.008 eV on average (1% of their mean size), and 159 reaction energies to 0.012 eV (1%). A finer k-mesh moved such values by under 0.01 eV on average (under 1%), and by 0.17 eV at most.", "Energies are electronic ones, extrapolated to no smearing, with no zero-point, thermal or entropy terms and no spin–orbit coupling. They hold for this slab and coverage, and the slab's size wasn't varied for this case."], "doubts": ["Some of these results are doubtful; see the notes after them."], "reacting_bonds": {"site_and_mechanism": "the group's H moves to a surface Ge atom that is two bonds from its site", "bonds_to_form": ["H146–Ge16"], "bonds_to_break": ["Si145–H146"]}, "outcome": "One saddle was found on the path.", "values": [{"quantity": "barrier", "definition": "The energy of the saddle less that of the path's start. In HSE06-D3(BJ) and RPBE, another of the path's saddles or minima gives a larger value, which is the one given.", "eV": {"r²SCAN+rVV10": 1.21, "HSE06-D3(BJ)": 1.3, "rev-vdW-DF2": 1.08, "RPBE": 1.14}, "agreement": "The slab's 3 methods with dispersion span 0.22 eV, or 18% of r²SCAN+rVV10's value.", "zero_point_term_to_add_eV": {"r²SCAN+rVV10": -0.08}}, {"quantity": "reverse barrier", "definition": "The energy of the saddle less that of the path's end.", "eV": {"r²SCAN+rVV10": 0.75, "HSE06-D3(BJ)": 0.77, "rev-vdW-DF2": 0.58, "RPBE": 0.61}, "agreement": "The slab's 3 methods with dispersion span 0.19 eV, or 25% of r²SCAN+rVV10's value.", "zero_point_term_to_add_eV": {"r²SCAN+rVV10": -0.05}}, {"quantity": "reaction energy", "definition": "The energy of the path's end less that of the surface before the step. It's negative where the step releases energy. The product is the minimum in which this path ends, and may not be the lowest.", "eV": {"r²SCAN+rVV10": 0.44, "HSE06-D3(BJ)": 0.53, "rev-vdW-DF2": 0.5, "RPBE": 0.53}, "agreement": "The slab's 3 methods with dispersion agree on the sign, and span 0.09 eV, or 20% of r²SCAN+rVV10's value. RPBE, without dispersion, has the same sign as r²SCAN+rVV10.", "zero_point_term_to_add_eV": {"r²SCAN+rVV10": -0.02}}], "rate_constants": {"about": "log₁₀ of rates in s⁻¹ over one saddle at one site, by harmonic transition-state theory. Each takes its method's energies, and r²SCAN+rVV10's quantum vibrations of the atoms that the zero-point terms cover, with those under 50 cm⁻¹ raised to that. The spread is that of the methods with dispersion. It isn't the whole error, since tunnelling, other paths, anharmonic motion and the other atoms' entropy are left out. None is given where a barrier is too low for the theory, or from a molecule that the method binds by under 3kT. They haven't been checked against measurements, and aren't rates of growth or etching.", "tables": [{"of": "From the path's start over the saddle. In HSE06-D3(BJ) another saddle or minimum gives a larger rise, so there the step is probably slower.", "rates": [{"celsius": 300, "log10_per_second": {"r²SCAN+rVV10": 2.7, "HSE06-D3(BJ)": 2.2, "rev-vdW-DF2": 3.8, "RPBE": 3.5}, "spread_in_decades": 1.6}, {"celsius": 400, "log10_per_second": {"r²SCAN+rVV10": 4.2, "HSE06-D3(BJ)": 3.8, "rev-vdW-DF2": 5.2, "RPBE": 4.9}, "spread_in_decades": 1.4}, {"celsius": 500, "log10_per_second": {"r²SCAN+rVV10": 5.3, "HSE06-D3(BJ)": 5.0, "rev-vdW-DF2": 6.2, "RPBE": 5.9}, "spread_in_decades": 1.2}]}, {"of": "Backwards from the path's end over the saddle.", "rates": [{"celsius": 300, "log10_per_second": {"r²SCAN+rVV10": 6.3, "HSE06-D3(BJ)": 6.2, "rev-vdW-DF2": 7.9, "RPBE": 7.6}, "spread_in_decades": 1.7}, {"celsius": 400, "log10_per_second": {"r²SCAN+rVV10": 7.3, "HSE06-D3(BJ)": 7.2, "rev-vdW-DF2": 8.6, "RPBE": 8.3}, "spread_in_decades": 1.4}, {"celsius": 500, "log10_per_second": {"r²SCAN+rVV10": 8.0, "HSE06-D3(BJ)": 7.9, "rev-vdW-DF2": 9.1, "RPBE": 8.9}, "spread_in_decades": 1.2}]}]}, "notes": ["A separate search over sites and conformers found no product of this equation alone that lies more than 0.05 eV below this path's."], "states": {"about": "All of these are r²SCAN+rVV10's, unless a key names another method. An atom's number is its place in the cell, and a bonded neighbour is any atom within about 1.3 times the sum of the covalent radii, which at a saddle can be a mere contact. Energies count from the surface before the step, with any arriving gas far away. An imaginary wavenumber is from DFT's curvature along a direction that the optimiser's model gave, so its size is a lower limit. Stiff vibrations are the harmonic ones above 1300 cm⁻¹, of the atoms around the reacting bonds alone. Bader's charges are left out where their basins were doubtful, and on a slab with covalent bonds between like atoms, where their signs can mislead. Löwdin's are on another scale, and are too positive by the electrons that their orbitals miss, as their mean shows. A slab's gap and edges are those of the whole thin slab at its k-points, surface states and underside included, so they aren't the material's own. Those points omit Γ, so they can overstate even the slab's gap, and serve only to compare states. The dipole is the whole cell's, and is positive where its positive end is on top.", "in_order": [{"state": "the surface before the step", "is": "a minimum", "energy_eV": 0.0, "lengths_Å": {"H146–Ge16": 4.43, "Si145–H146": 1.48}, "stiff_vibrations_per_cm": [2196, 2219], "bonded_neighbours_Å": {"Ge16": "Ge32 2.42, Ge28 2.43, Ge15 2.53", "Si145": "H146 1.48, H147 1.48, Ge11 2.30, Sn12 2.65", "H146": "Si145 1.48"}, "loewdin_charges_e": {"Ge16": 0.2, "Si145": 0.28, "H146": -0.04, "mean of all atoms": 0.03}, "gap_eV": {"r²SCAN+rVV10": 0.65, "HSE06-D3(BJ)": 0.97}, "band_edges_from_the_vacuum_eV": {"r²SCAN+rVV10": {"highest_filled": -4.96, "lowest_empty": -4.32}, "HSE06-D3(BJ)": {"highest_filled": -5.04, "lowest_empty": -4.07}}, "dipole_e_Å": 0.0}, {"state": "the path's start", "is": "a minimum", "energy_eV": -0.02, "lengths_Å": {"H146–Ge16": 4.82, "Si145–H146": 1.49}, "stiff_vibrations_per_cm": [2146, 2171], "bonded_neighbours_Å": {"Ge16": "Ge28 2.41, Ge32 2.42, Ge15 2.50", "Si145": "H146 1.49, H147 1.49, Ge11 2.45, Ge15 2.47", "H146": "Si145 1.49"}, "loewdin_charges_e": {"Ge16": 0.2, "Si145": 0.38, "H146": -0.06, "mean of all atoms": 0.03}, "gap_eV": {"r²SCAN+rVV10": 0.72, "HSE06-D3(BJ)": 1.06}, "dipole_e_Å": -0.04, "other_bonds_since_the_reactants": "Ge11–Sn12 and Ge15–Si145 formed, and Sn12–Si145 parted"}, {"state": "the saddle", "is": "a saddle", "energy_eV": 1.19, "lengths_Å": {"H146–Ge16": 1.88, "Si145–H146": 1.72}, "angles_deg": {"Si145–H146–Ge16": 114}, "imaginary_wavenumber_per_cm": 125, "stiff_vibrations_per_cm": [2150], "bonded_neighbours_Å": {"Ge16": "H146 1.88, Ge28 2.43, Ge32 2.49, Ge15 2.49", "Si145": "H147 1.49, H146 1.72, Ge15 2.47, Ge11 2.52, Sn12 2.89", "H146": "Si145 1.72, Ge16 1.88"}, "loewdin_charges_e": {"Ge16": 0.15, "Si145": 0.34, "H146": -0.08, "mean of all atoms": 0.03}, "gap_eV": {"r²SCAN+rVV10": 0.64, "HSE06-D3(BJ)": 0.97}, "dipole_e_Å": -0.04, "other_bonds_since_the_reactants": "Ge15–Si145 formed"}, {"state": "the path's end", "is": "a minimum", "energy_eV": 0.44, "lengths_Å": {"H146–Ge16": 1.54, "Si145–H146": 3.71}, "stiff_vibrations_per_cm": [2020, 2125], "bonded_neighbours_Å": {"Ge16": "H146 1.54, Ge28 2.43, Ge32 2.43, Ge15 2.50", "Si145": "H147 1.50, Ge11 2.30, Ge15 2.48, Sn12 2.95", "H146": "Ge16 1.54"}, "loewdin_charges_e": {"Ge16": 0.08, "Si145": 0.28, "H146": -0.03, "mean of all atoms": 0.03}, "gap_eV": {"r²SCAN+rVV10": 0.68, "HSE06-D3(BJ)": 1.02}, "dipole_e_Å": 0.01, "other_bonds_since_the_reactants": "Ge15–Si145 formed"}]}, "structures": {"about": "Positions in Å of the reacting groups and the atoms that hold them, with the vacuum along +z. The slab is periodic in its plane, so two bonded atoms may be printed a cell apart. The minima and saddles are r²SCAN+rVV10's.", "the path's start": "Ge11 8.72 8.25 15.41; Sn12 11.42 8.08 16.01; Ge15 8.68 11.78 15.33; Ge16 11.13 11.99 14.87; Ge28 11.94 9.87 14.04; Ge32 11.90 14.18 14.16; Si145 7.89 10.02 16.88; H146 8.32 10.12 18.31; H147 6.41 10.21 16.84", "the saddle": "Ge11 8.18 8.30 15.65; Sn12 11.63 8.22 15.95; Ge15 8.69 11.78 15.22; Ge16 11.17 11.93 15.00; Ge28 11.94 9.90 13.93; Ge32 11.92 14.17 14.20; Si145 9.57 10.08 16.77; H146 11.03 10.98 16.62; H147 9.51 10.03 18.26", "the path's end": "Ge11 8.23 8.10 15.26; Sn12 11.46 8.26 16.01; Ge15 8.95 11.64 15.35; Ge16 11.42 12.01 15.21; Ge28 11.96 9.96 14.01; Ge32 11.89 14.13 14.12; Si145 8.97 9.63 16.80; H146 11.90 11.91 16.67; H147 9.14 9.50 18.28"}, "notes_on_the_results": {"doubts": ["As relaxed, the path's start differs from the surface as it was built and described: it has gained 1 Ge–Si bond and has lost 1 Sn–Si bond.", "As relaxed, the surface differs from the surface as it was built and described: it has lost 1 Ge–Sn bond."]}, "run_times": ["relaxations with the learned potential PET-MAD and D3(BJ) (147 atoms): 41 s on 8 vCPUs (AMD EPYC).", "r²SCAN+rVV10 relaxation in our DFT code, with the learned potential PET-MAD choosing the steps, 11 runs (147 to 149 atoms): 165 to 1,706 s each on 16 vCPUs (AMD EPYC, Intel Xeon).", "r²SCAN+rVV10 single point in our DFT code, with a search for lower electronic states, 10 runs (147 atoms): 260 to 738 s each on 16 vCPUs (AMD EPYC, Intel Xeon).", "search for the step's paths with the learned potential PET-MAD and D3(BJ) (147 atoms): 905 s on 16 vCPUs (AMD EPYC).", "r²SCAN+rVV10 search for saddles and their ends in our DFT code, with the learned potential PET-MAD choosing the steps (147 atoms): 4,616 s on 16 vCPUs (Intel Xeon).", "rev-vdW-DF2 single point in our DFT code, with a search for lower electronic states (147 atoms): 324 s on 16 vCPUs (Intel Xeon).", "RPBE single point in our DFT code, with a search for lower electronic states (147 atoms): 369 s on 16 vCPUs (Intel Xeon).", "a run of our DFT code that needed more memory, 2 runs (147 atoms): 501 to 1,222 s each on 16 vCPUs (AMD EPYC, Intel Xeon Platinum 8375C).", "HSE06-D3(BJ) single point in our DFT code, with a search for lower electronic states (147 atoms): 1,947 s on 32 vCPUs (AMD EPYC 9755).", "rev-vdW-DF2 single points on 3 structures in our DFT code, with a search for lower electronic states (147 atoms): 732 s on 16 vCPUs (AMD EPYC).", "RPBE single points on 3 structures in our DFT code, with a search for lower electronic states (147 atoms): 694 s on 16 vCPUs (AMD EPYC).", "HSE06-D3(BJ) single points on 3 structures in our DFT code, with a search for lower electronic states (147 atoms): 5,090 s on 32 vCPUs (AMD EPYC 9755).", "r²SCAN+rVV10 force constants by finite differences in our DFT code, 4 runs (147 atoms): 1,891 to 3,351 s each on 16 vCPUs (AMD EPYC 9755, Intel Xeon).", "search for the lowest product with the learned potential PET-MAD and D3(BJ) (147 atoms): 451 s on 16 vCPUs (AMD EPYC)."]}